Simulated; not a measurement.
{"formula": "BiSc2MoO8", "space_group": "Cmmm", "property": "electric field gradients and quadrupole couplings", "method": {"name": "r²SCAN", "program": "dft", "known_error": "In our tests on 74 crystals, 83 quadrupole couplings of various elements lay typically 10% from the measured ones, and within 25% four times in five, though small ones can be far off."}, "notes": ["The gradients are for atoms at rest. Vzz is the tensor's principal value of largest size. A coupling is the size of eQVzz/h, for the isotope's tabulated quadrupole moment Q (Stone, IAEA, INDC(NDS)-0833, 2021, and for Bi arXiv:2503.19488). A site's number counts its element's sites in the structure's order. The gradients are calculated with harder PAW data than usual, which can change the gradients at elements other than Bi by about a tenth.", "Spin–orbit coupling is left out, which can move the gradients at and beside Bi. In our tests it moved some heavy elements' by next to nothing, and Bi's in Bi₂Se₃ by over half."], "caution": "Some of these results are doubtful; see the notes after them.", "structure": {"cell": {"a": 6.711, "b": 6.867, "c": 6.477}, "sites": [["Bi", "2a", 0, 0, 0], ["Sc", "4l", 0, 0.5, 0.256], ["Mo", "2d", 0, 0, 0.5], ["O", "4g", 0.3158, 0, 0], ["O", "4h", 0.286, 0, 0.5], ["O", "8n", 0, 0.1909, 0.2804]], "relaxed_in": "r²SCAN", "starting_structure": "a calculated one from the Alexandria database"}, "values": {"sites": {"Bi": {"Vzz_1e21_V_per_m2": -36.7, "asymmetry": 0.52, "Vzz_axis": "along a (towards a neighbouring O)", "isotope": "209Bi", "quadrupole_coupling_size_MHz": 374, "highest_NQR_line_MHz": 61.0}, "Sc": {"Vzz_1e21_V_per_m2": -2.89, "asymmetry": 0.16, "isotope": "45Sc", "quadrupole_coupling_size_MHz": 15.4, "highest_NQR_line_MHz": 3.29}, "Mo": {"Vzz_1e21_V_per_m2": 3.21, "asymmetry": 0.29, "isotope": "95Mo", "quadrupole_coupling_size_MHz": 1.71, "highest_NQR_line_MHz": 0.503}, "O1": {"Vzz_1e21_V_per_m2": 9.17, "asymmetry": 0.07, "isotope": "17O", "quadrupole_coupling_size_MHz": 5.68, "highest_NQR_line_MHz": 1.7}, "O2": {"Vzz_1e21_V_per_m2": 1.85, "asymmetry": 0.72, "isotope": "17O", "quadrupole_coupling_size_MHz": 1.14, "highest_NQR_line_MHz": 0.316}, "O3": {"Vzz_1e21_V_per_m2": 6.45, "asymmetry": 0.71, "isotope": "17O", "quadrupole_coupling_size_MHz": 3.99, "highest_NQR_line_MHz": 1.11}}}, "ground_state": {"method": "r²SCAN", "program": "dft", "energy_above_hull_meV_per_atom": 103, "magnetic_order": "none"}, "notes_on_the_results": {"notes": ["By Löwdin's projections, Bi's p orbital along the axis of Vzz holds 0.55 electrons, and the two across it 0.52 each on average. These counts move charge from anions to cations, so they compare only between sites with like neighbours, and to about 0.03 electron. In our tests an imbalance of under 0.2 electron followed the gradient poorly.", "At Sc, Mo, O1, O2 and O3, a coarser mesh of k-points may change the gradient by up to a quarter, or by 0.04 × 10²¹ V/m² where it is small."]}, "run_times": {"this_property": ["r²SCAN single point with electric field gradients (12 atoms, 1,280 k-points, 800 eV cutoff): 30 s on 16 vCPUs (Intel Xeon).", "r²SCAN single point with electric field gradients (12 atoms, 600 k-points, 800 eV cutoff): 90 s on 4 vCPUs (Intel Xeon).", "r²SCAN single point (12 atoms, 600 k-points): 59 s on 4 vCPUs (Intel Xeon).", "Together these used 18 vCPU-minutes."]}}